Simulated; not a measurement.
{"material": "amorphous As₂₇S₃₉Se₃₄", "family": "selector and phase-change alloys", "design": {"base": "Se", "second": "As", "second_percent": 27, "third": "S", "third_percent": 39, "fourth": null, "fourth_percent": 0}, "nominal_atomic_percent": {"As": 27.0, "S": 39.0, "Se": 34.0}, "method": "A learned potential (a NEP) cooled 6 melts of about 100 atoms (starting temperature 1200 K) at 0.7 K/ps, under 0.3 GPa, and another, PET-MAD, annealed them. r²SCAN+rVV10 then relaxed each glass's atoms and volume at 0 K. The melts were cooled under a load, which was chosen to bring six trial glasses near their measured densities. So fast a quench leaves more disorder than a real glass has, and the composition may really crystallise or unmix. VASP then calculated the cells in r²SCAN+rVV10 at one k-point, without spin. A cell counts as relaxed if no force is over 0.15 eV/Å. A learned potential proposes how the ions follow a strain or a field, and directions in which it slides are pinned. That can leave one cell's modulus a fifth too high. The moduli are Voigt's averages, an upper bound. Neighbours are counted within 0.4 Å of the sum of their covalent radii but not across four-membered rings, and their means are over the atoms. The mean bond length averages each kind of bond's median. The formation energy is from the elements' crystals and molecules, whose runs had their own cutoff and k-meshes, with no correction. The electrons' responses are plain r²SCAN's. The spectrum is of independent electrons on a finer mesh, with the empty bands raised by HSE06's shift. Tauc's line is fitted where α is 100,000 to 400,000 per cm. The index is at 1550 nm, from that spectrum alone. The index leaves out the defects' absorption, below the Tauc gap or under 0.25 eV in r²SCAN. A nearly gapless cell's index can be a fifth from the others'.", "check_against_measurements": {"summary": "Against measurements on chalcogenide films and glasses, this method's mean error, and its root-mean-square error in a change, were: density 3% low and 4% (32 cases, and 1 with no value); Young's modulus 14% low and 20% (32 cases); index 7% high and 11% (18 cases); dielectric constant κ 4% high and 24% (8 cases, and 2 with no value); Tauc gap 22% low and 29% (27 cases). Over amorphous materials of all sorts, they were 1% high and 2% for 50 bond lengths, and 1% high and 13% for 53 coordination numbers. Between like materials the Tauc gap did no better than predicting no change. There were too few cases to judge dielectric constant κ. No formation energy or thermal conductivity was compared.", "properties": {"density": {"bar": "met", "least_change_taken_as_resolved": "10%"}, "Young's modulus": {"bar": "missed, with an error in a change of 20%, against a bar of 13% and 44% for predicting no change", "least_change_taken_as_resolved": "22%"}, "refractive index": {"bar": "missed, with an error in a change of 11%, against a bar of 3.5% and 22% for predicting no change", "least_change_taken_as_resolved": "13%"}, "mean bond length": {"bar": "missed, with an error in a change of 2.7% among films, against a bar of 2% and 22% for predicting no change", "least_change_taken_as_resolved": "4%"}, "mean coordination number": {"bar": "missed, with an error in a change of 13% (15% among films), against a bar of 10% and 69% for predicting no change", "least_change_taken_as_resolved": "17%"}}, "failed": {"Tauc gap, between like materials": "an error in a change of 29%, against a bar of 9% and 24% for predicting no change"}}, "remarks": ["Tauc's line is fitted to the cells' mean r²SCAN spectrum of independent electrons, raised by that much, where α is 100,000 to 400,000 cm⁻¹."], "density_g_per_cm3": {"mean": 3.524, "standard_error": 0.028, "cells": 6}, "youngs_modulus_gpa": {"mean": 13.353, "standard_error": 0.559, "cells": 6}, "refractive_index": {"mean": 2.562, "standard_error": 0.024, "cells": 4}, "static_dielectric_constant": {"mean": 10.081, "standard_error": 0.984, "cells": 3}, "tauc_gap_ev": {"mean": 1.784, "standard_error": 0.019, "cells": 4}, "mean_coordination": {"mean": 2.277, "standard_error": 0.004, "cells": 6}, "mean_bond_length_angstrom": {"mean": 2.307, "standard_error": 0.001, "cells": 6}, "formation_energy_ev_per_atom": {"mean": 0.002, "standard_error": 0.003, "cells": 6}, "reuss_lower_bound_on_youngs_modulus_gpa": 10.973, "neighbours": {"As": {"S": {"number": 1.79, "median_distance_angstrom": 2.284}, "Se": {"number": 1.222, "median_distance_angstrom": 2.429}}, "S": {"As": {"number": 1.239, "median_distance_angstrom": 2.284}, "S": {"number": 0.333, "median_distance_angstrom": 2.035}, "Se": {"number": 0.427, "median_distance_angstrom": 2.206}}, "Se": {"As": {"number": 0.971, "median_distance_angstrom": 2.429}, "S": {"number": 0.49, "median_distance_angstrom": 2.206}, "Se": {"number": 0.539, "median_distance_angstrom": 2.363}}}, "spectrum": {"note": "Near and below the gap it includes the defect states that so fast a quench leaves.", "photon_energy_ev": [0.8, 1.3, 1.8, 2.3, 2.8, 3.3, 3.8, 4.3, 4.8], "epsilon_2": [1.098, 0.951, 0.532, 1.38, 3.853, 6.074, 7.431, 7.764, 7.651]}, "notes_on_the_results": {"remarks": ["Cell 1 gave no response to a field. Its gap in r²SCAN is under 0.25 eV, which is too narrow for a finite field.", "HSE06's highest filled and lowest empty levels at Γ, which may be a defect's, lie 0.20, 0.50, 1.70, 0.74 eV apart in the cells. It puts the six levels on each side of the gap 0.55 eV further apart, on average, than r²SCAN does.", "The cells' own indices are 2.591, 2.611, 2.534, 2.509, and those cells' mean density is 3.536 g/cm³."]}, "run_times": ["melt and quench on a learned NEP in LAMMPS, and an anneal on PET-MAD-S 1.6, 6 runs (97 to 103 atoms): 882 to 1,079 s each on 4 vCPUs (AMD EPYC).", "r²SCAN+rVV10 relaxation in VASP, 6 runs (97 to 103 atoms): 486 to 2,008 s each on 16 vCPUs (AMD EPYC, Intel Xeon).", "r²SCAN response to a field in VASP, with no result: 495 s on 16 vCPUs (AMD EPYC).", "r²SCAN+rVV10 elastic constants in VASP, 6 runs (97 to 103 atoms): 1,109 to 1,538 s each on 16 vCPUs (AMD EPYC, Intel Xeon).", "HSE06 levels in VASP, 4 runs (97 to 103 atoms): 148 to 1,057 s each on 16 vCPUs (AMD EPYC).", "r²SCAN optical spectrum in VASP, 4 runs (97 to 103 atoms): 486 to 995 s each on 16 vCPUs (AMD EPYC, Intel Xeon).", "r²SCAN response to a field in VASP, 3 runs (97 to 103 atoms): 2,986 to 4,853 s each on 16 vCPUs (AMD EPYC).", "r²SCAN+rVV10 force constants in VASP, 3 runs (97 to 103 atoms): 519 to 806 s each on 16 vCPUs (AMD EPYC, Intel Xeon)."]}